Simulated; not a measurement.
{"formula": "NaPO3NH3", "space_group": "P6_3", "property": "dielectric response", "method": {"name": "r²SCAN perturbation theory, at 0 K", "program": "dft"}, "notes": ["Harmonic stretches of bonds to H lie several per cent above the real ones.", "Any group that turns in the real crystal, and would add to the static permittivity, is held here in one orientation.", "The indices and the reflectance, at normal incidence, hold well below the gap and above the vibrations, and the polarisability is by Clausius and Mossotti's relation. A single permittivity is a mean over directions, and the single index and the reflectance follow from the mean electronic permittivity. The principal indices are listed lowest first, and the birefringence is their spread.", "Tensors have x along a and y in the plane of a and b, and a Born tensor is that of the atom at its site's listed position, with a row for each direction of the field.", "The listed frequencies are harmonic, at Γ and transverse, with each degenerate set given once. Stability away from Γ wasn't calculated.", "The static permittivity is for a cell that keeps its shape, so it leaves out any part from a piezoelectric strain.", "The remaining notes are on the crystal's structure and ground state.", "The gap in r²SCAN is typically 20 to 30% too narrow, by our tests."], "values": {"static_permittivity": 5.21, "electronic_permittivity": 2.41, "ionic_permittivity": 2.8, "refractive_index": 1.55, "principal_refractive_indices": [1.53, 1.564, 1.564], "birefringence": 0.035, "reflectance_below_the_gap": 0.047, "electronic_polarisability_Å3_per_formula_unit": 6.54, "static_permittivity_tensor": [[5.61, 0, 0], [0, 5.61, 0], [0, 0, 4.41]], "electronic_permittivity_tensor": [[2.45, 0, 0], [0, 2.45, 0], [0, 0, 2.34]], "born_charges_e": [{"site": "Na", "mean": 1.15, "tensor": [[1.2, 0.01, 0], [-0.01, 1.2, 0], [0, 0, 1.05]]}, {"site": "P", "mean": 2.96, "tensor": [[2.98, 0.28, 0], [-0.28, 2.98, 0], [0, 0, 2.9]]}, {"site": "O", "mean": -1.54, "tensor": [[-1.47, -0.28, 0.17], [-0.17, -1.96, 0.25], [0.23, 0.33, -1.19]]}, {"site": "N", "mean": -1.19, "tensor": [[-1.1, 0.09, 0], [-0.09, -1.1, 0], [0, 0, -1.37]]}, {"site": "H", "mean": 0.57, "tensor": [[1.08, 0.13, 0.28], [0.27, 0.29, 0.08], [0.44, 0.04, 0.33]]}], "infrared_active_frequencies_cm-1": [176, 181, 203, 214, 377, 495, 501, 581, 691, 989, 1050, 1160, 1489, 1662, 3029, 3049], "permittivity_that_each_adds": [0.1, 0.25, 0.11, 1.2, 0.41, 0.2, 0.08, 0.0, 0.08, 0.03, 0.01, 0.21, 0.01, 0.01, 0.02, 0.08], "other_optical_frequencies_cm-1": [127, 157, 169, 214, 237, 260, 368, 490, 507, 604, 717, 1008, 1050, 1142, 1504, 1657, 3048, 3085], "highest_polar_longitudinal_frequency_cm-1": 3127}, "structure": {"cell": {"a": 5.743, "c": 5.995}, "sites": [["Na", "2a", 0, 0, 0], ["P", "2b", "1/3", "2/3", 0.1901], ["O", "6c", 0.1495, 0.3739, 0.2485], ["N", "2b", "1/3", "2/3", 0.8923], ["H", "6c", 0.1549, 0.6473, 0.8314]], "relaxed_in": "r²SCAN", "starting_structure": "a calculated one from the Materials Project"}, "ground_state": {"method": "r²SCAN", "program": "dft", "energy_above_hull_meV_per_atom": 0, "magnetic_order": "none"}, "notes_on_the_results": {"notes": ["Of the 2.80 that the ions add to the mean permittivity, 1.20 comes from the vibration at 214 cm⁻¹ (kinetic energy 47% Na and 46% O), 0.41 from that at 377 cm⁻¹ (43% O, 38% N and 17% H) and 0.25 from that at 181 cm⁻¹ (80% Na). The polar vibrations' mean frequency, weighted by what each adds and taken over inverse squares, is 256 cm⁻¹.", "The lowest optical vibration's kinetic energy is 66% O, 17% P and 12% Na, and the highest one's 98% H."], "on_the_method": {"known_error": "In our tests against measurements, in r²SCAN, electronic permittivities of main-group and closed-shell compounds were typically 4% too high (65 crystals), and static ones under 20 were 4% off (85, mostly measured at room temperature), but no tested crystal was molecular or hydrogen-bonded."}}, "run_times": {"this_property": ["r²SCAN DFPT Γ-point phonons, permittivity and Born charges with their ground state (18 atoms, 4×4×4 k-mesh, further k-points of its own for the field's response): 21 s on 16 vCPUs (AMD EPYC)."]}}